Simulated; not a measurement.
{"property": "adsorption energy", "adsorbate": "iPrOH", "adsorbate_name": "isopropanol", "adsorbate_formula": "C3H8O", "surface": "a free sheet of graphene", "series": ["Adsorption of water and the alcohols, ROH, on a free sheet of graphene, changing the group R", "Adsorption of iPrOH on layered materials, changing the material"], "definition": "The energy of the slab with one adsorbate, less those of the relaxed clean slab and the free adsorbate, so that a negative one means binding. It has no zero-point, thermal or spin–orbit term.", "method": "Plane-wave PAW DFT, with a dipole correction and Gaussian smearing of 0.2 eV, extrapolated to none. r²SCAN+rVV10 relaxed the slabs at a cutoff of 570 eV with a shifted 3×3 mesh. rev-vdW-DF2 and RPBE-D3 are self-consistent single points on those structures, at 510 eV. D3 is the dftd3 library's, with zero damping for RPBE. The free adsorbate is in a box, at Γ with 0.01 eV of smearing, relaxed from a conformer that the learned potential OrbMol chose. The DFT code's cutoffs are the middle of a smooth edge, and its single points have its search for lower electronic states. The slab's runs have no spin.", "slab": "The sheet has the bulk crystal's lattice, and one atom is held so that it can't drift. Its cell has 50 C, and one adsorbate on one side, which is 0.77 per nm².", "search": "The learned potential PET-MAD with D3 and another learned potential proposed poses from 240 starts and 48 further moves. DFT took a few steps in 10 trials, and went on to relax 4. The search was for the whole molecule, and didn't look for its reactions, whose products may lie much lower. Starts were put in contact, so a barrier may lie between the gas and a structure here.", "known_errors": "Against 9 measured energies of hydrocarbons, N₂ and CO on graphite or graphene, r²SCAN+rVV10 passed our check. It missed them by 0.01 eV on average (3% of their mean), and changes between like cases by 0.02 eV (7%). The other methods' errors in the energies were 6% in rev-vdW-DF2 and 6% in RPBE-D3. In 76 adsorptions of molecules on silicon and, less often, its oxide and nitride, mostly weak ones, the mean differences from our values corrected to CCSD(T) were 8% (0.05 eV) for r²SCAN+rVV10, 10% for rev-vdW-DF2, 12% for ωB97M-V, 15% for RPBE-D3 and 17% for HSE06-D3. In 70 random cases, two searches that were at least as thorough as this one differed by over 0.05 eV in five (by up to 1.2 eV, or about 50%), and in a sixth only one of them found a minimum with the molecule whole. So a lower structure is missed in a few per cent or more. In 25 cases, 1.3 to 2 times the area moved the energy by 0.02 eV on average (1%), and 0.19 at most. In 27 cases on nine crystalline faces, a slab half as thick again moved it by 0.01 eV on average (1%) and 0.08 at most, but on rutile TiO₂(110) the thickness moved it by up to 0.3 eV (12%).", "adsorption_energy_eV": {"r²SCAN+rVV10": -0.32, "rev-vdW-DF2": -0.3, "RPBE-D3": -0.28}, "agreement": "The 3 functionals agree on the sign. They span 0.04 eV, or 12% of r²SCAN+rVV10's value.", "in_r²SCAN+rVV10": {"geometry": {"about": "A bond here is a distance within 0.4 Å of the sum of two covalent radii, or 0.3 Å with H.", "binding": "No atom of it is within bonding distance of the surface, and it has no ordinary hydrogen bond.", "pair_that_comes_nearest_to_a_bond_ang": {"adsorbate O to surface C": 3.25}, "height_of_its_lowest_O_over_the_outermost_C_ang": 2.97, "largest_move_in_the_slab_but_for_H_ang": {"C": 0.02}, "shortest_distance_to_its_periodic_images_ang": 7.98}, "parts_of_the_energy_eV": {"straining_the_slab": 0.0, "straining_the_adsorbate": 0.0, "joining_the_two_in_those_shapes": -0.32}, "rVV10's_term_within_the_whole_eV": -0.21, "bader_charges_e": {"net_on_the_adsorbate's_atoms": 0.0}, "dipole_of_the_free_adsorbate_debye": 1.6, "work_function_clean_and_covered_eV": [4.27, 4.02], "structure": {"about": "In Å, from the slab's nearest atom, with z along the outward normal.", "cell_ang": [[12.274, 0.0, 0.0], [-6.137, 10.629, 0.0], [0.0, 0.0, 21.0]], "adsorbate": ["C 0.28 -3.00 3.67", "C 1.62 -2.31 3.87", "C 1.54 -0.82 3.61", "O 2.54 -2.95 2.98", "H -0.08 -2.81 2.65", "H 0.38 -4.07 3.81", "H -0.46 -2.62 4.37", "H 1.95 -2.48 4.91", "H 2.53 -0.35 3.71", "H 1.17 -0.63 2.60", "H 0.87 -0.33 4.32", "H 3.37 -2.47 3.02"], "nearest_atoms_of_the_slab": ["C 0.00 0.00 0.00", "C 1.23 0.71 0.00", "C 0.00 -1.42 -0.01", "C 2.45 0.00 0.00", "C -1.23 -2.13 0.00", "C -1.23 -3.54 0.00", "C 2.45 -1.42 -0.01", "C 1.23 -2.13 -0.01", "C 0.00 -4.25 0.00", "C 1.23 -3.54 -0.01", "C 3.68 -2.13 0.00", "C 3.68 -3.54 0.00", "C 2.45 -4.25 0.00", "C 4.91 -1.42 0.01", "C -1.23 0.71 0.01", "C 1.23 2.13 0.01", "C -2.46 -1.42 0.01", "C 4.91 -4.25 0.01", "C -2.46 -4.25 0.01", "C 3.68 0.71 0.01", "C 0.00 -5.67 0.01"]}}, "orbital_levels_from_the_vacuum_eV": {"about": "An empty level within 1.2 eV of the vacuum is left out.", "r²SCAN+rVV10": {"free_adsorbate": {"highest_filled": -6.49}}}, "runs_below": "They are those on the slab with its adsorbate, and any that ran out of memory. The references' had like inputs, and are left out with their warnings. The first steps were stopped after six on purpose, which the DFT code can call a failure.", "run_times": ["relaxations with a learned potential, and not DFT (62 atoms): 28 s on one shared H100.", "search for poses with the learned potential PET-MAD-S 1.6.0 and D3 (62 atoms): 869 s on 16 vCPUs (AMD EPYC).", "r²SCAN+rVV10 first steps from several poses in the DFT code, 3 runs (62 atoms): 588 to 1,134 s each on 8 vCPUs (Intel Xeon).", "r²SCAN+rVV10 relaxation, 3 runs (62 atoms): 59 to 236 s each on 8 vCPUs (AMD EPYC, Intel Xeon).", "r²SCAN+rVV10 single point, 2 runs (62 atoms): 42 to 129 s each on 8 vCPUs (AMD EPYC, Intel Xeon).", "rev-vdW-DF2 and RPBE single points (62 atoms): 45 s on 8 vCPUs (AMD EPYC)."]}